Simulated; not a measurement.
{"material": "amorphous Ta₀.₉Nb₀.₁O₂.₅ on 4H-SiC", "family": "amorphous insulators on GaN and silicon carbide", "design": {"channel": "4H-SiC", "host": "Ta", "guest": "Nb", "share": 0.1, "nitrogen": 0}, "what": "one cell of amorphous Ta₀.₉Nb₀.₁O₂.₅", "formula": "Nb3Ta25O70", "method": "Quenched from the melt with the learned potential PET-MAD, which also gave the vibrations, and relaxed with its cell in r²SCAN (our DFT code). The gap with vibrations is from one snapshot, so its difference from the gap at rest is noisy. A gap is at Γ. It passes over one filled level for every 20 anions, and up to as many empty ones that are spread over fewer than ten atoms. The optical permittivity is from r²SCAN in VASP.", "check_against_measurements": {"summary": "Barriers for holes were compared with 18 photoemission values from three groups, mostly of simple oxides on GaN. A change of insulator within one group's values was 0.63 eV off, against 1.03 eV for predicting no change, but among the metal oxides alone it was hardly better than predicting no change. Barriers for electrons failed the same check (1.6 eV off, no better than no change), and oxynitrides, the interface's own dipole and the other properties are unchecked.", "properties": {"barrier for holes": {"bar": "missed, with an error in a change of 0.63 eV, where 0.5 was allowed and predicting no change gives 1.03", "least_change_taken_as_resolved": "0.65 eV"}}, "failed": {"barrier for electrons": "an error in a change of 1.63 eV, against a bar of 0.50 and 1.60 for predicting no change"}}, "known_limit": "Against 12 measured cases on GaN and SiC, ten of this method's conduction edges were within about 0.8 eV, as often high as low. MgO's was about 3 eV too low, and that of an oxide of Al and Ti 1.5 eV too high. So a change in the barrier for electrons between insulators was no better than predicting none.", "caveats": ["By our own rule, a cell is partly crystallised if its cations' strongest Bragg peak is over half a perfect crystal's. Glassy ones have 0.15 to 0.4 of it, and some lie between.", "The hybrid's gaps of these glasses can miss those of real films by about 2 eV either way. Silica's is 9.9 eV against a measured 8.9 (Afanas'ev and Stesmans, 2000), and MgO's barriers on GaN are 2.3 eV for holes and 0.1 for electrons, against a measured 1.2 and 2.8 (Supardan and colleagues, 2019)."], "quench_ps": 13.8, "partly_crystallised": false, "density_g_cm3": 5.846, "optical_permittivity_zz": 3.628, "gap_ev": {"r2scan": 3.882, "hse06": 4.923, "dielectric_dependent_pbe0": 5.925, "dielectric_dependent_pbe0_with_vibrations": 5.693}, "cations": {"Nb": {"anions_around": 5.667, "median_bond_angstrom": 1.954}, "Ta": {"anions_around": 5.44, "median_bond_angstrom": 1.94}}, "largest_force_left_ev_angstrom": 0.044, "structure_from_learned_potential": {"lattice_angstrom": [[11.814, 0.0, 0.0], [0.0, 11.814, 0.0], [0.0, 0.0, 11.814]], "sites_fractional": [["Nb", 0.6304, 0.2578, 0.4284], ["O", 0.0146, 0.1768, 0.1615], ["O", 0.028, 0.968, 0.7837], ["O", 0.3028, 0.3445, 0.4926], ["Ta", 0.347, 0.2601, 0.3402], ["Ta", 0.1399, 0.4359, 0.4186], ["O", 0.8356, 0.967, 0.0681], ["Ta", 0.5901, 0.6694, 0.7635], ["O", 0.1547, 0.5764, 0.3289], ["O", 0.7883, 0.256, 0.4481], ["O", 0.6692, 0.0854, 0.4358], ["Ta", 0.2629, 0.1118, 0.0434], ["O", 0.6797, 0.4372, 0.4145], ["O", 0.0329, 0.5765, 0.1061], ["O", 0.0457, 0.4858, 0.8567], ["Ta", 0.1215, 0.1021, 0.2586], ["Ta", 0.8449, 0.1054, 0.4165], ["O", 0.4544, 0.5574, 0.5383], ["Ta", 0.3357, 0.4954, 0.7955], ["O", 0.5214, 0.7543, 0.6546], ["O", 0.3747, 0.0054, 0.0187], ["O", 0.5099, 0.8822, 0.4631], ["O", 0.1416, 0.1412, 0.6773], ["O", 0.5377, 0.1241, 0.0977], ["O", 0.8951, 0.6505, 0.8098], ["Ta", 0.8579, 0.627, 0.6447], ["O", 0.1689, 0.5344, 0.5499], ["O", 0.8364, 0.5657, 0.2463], ["Ta", 0.4876, 0.6568, 0.1794], ["Ta", 0.4779, 0.722, 0.4886], ["Nb", 0.875, 0.1172, 0.096], ["O", 0.0793, 0.3268, 0.5447], ["O", 0.6383, 0.6295, 0.2483], ["O", 0.8788, 0.9376, 0.4258], ["Ta", 0.0087, 0.5909, 0.2617], ["Ta", 0.0184, 0.8654, 0.4092], ["O", 0.8362, 0.522, 0.993], ["Ta", 0.0885, 0.1294, 0.5298], ["O", 0.4262, 0.3057, 0.199], ["O", 0.033, 0.7428, 0.9311], ["Ta", 0.753, 0.8508, 0.9825], ["O", 0.005, 0.1475, 0.3722], ["O", 0.4439, 0.6907, 0.3343], ["O", 0.6793, 0.4189, 0.1341], ["O", 0.2728, 0.1582, 0.2121], ["O", 0.2201, 0.3605, 0.3009], ["Ta", 0.9812, 0.8121, 0.7928], ["O", 0.8504, 0.6128, 0.4824], ["O", 0.0814, 0.7447, 0.4957], ["O", 0.4834, 0.5735, 0.8239], ["O", 0.278, 0.276, 0.0302], ["O", 0.2115, 0.3957, 0.7462], ["Ta", 0.0529, 0.1197, 0.8218], ["O", 0.6564, 0.7576, 0.8707], ["Ta", 0.1936, 0.6877, 0.5964], ["Ta", 0.3786, 0.3935, 0.0671], ["O", 0.2781, 0.6216, 0.7271], ["O", 0.9946, 0.4487, 0.3561], ["O", 0.5857, 0.6124, 0.0513], ["O", 0.1505, 0.0262, 0.107], ["O", 0.831, 0.1022, 0.2552], ["O", 0.6143, 0.925, 0.0073], ["O", 0.7515, 0.2121, 0.0573], ["O", 0.9935, 0.2693, 0.7709], ["O", 0.3202, 0.7531, 0.5316], ["Ta", 0.4441, 0.4016, 0.5486], ["O", 0.4216, 0.3913, 0.7079], ["Ta", 0.9758, 0.5882, 0.9462], ["Nb", 0.7273, 0.5755, 0.3838], ["O", 0.8432, 0.8769, 0.8565], ["Ta", 0.61, 0.2652, 0.1149], ["O", 0.1152, 0.763, 0.7139], ["Ta", 0.7287, 0.5654, 0.1075], ["O", 0.4802, 0.3568, 0.3896], ["O", 0.7902, 0.7265, 0.0686], ["O", 0.4142, 0.9824, 0.2593], ["Ta", 0.5016, 0.9613, 0.1167], ["O", 0.952, 0.1277, 0.9462], ["O", 0.4545, 0.7982, 0.1204], ["O", 0.6336, 0.6763, 0.4639], ["O", 0.9842, 0.7431, 0.2986], ["O", 0.4643, 0.1494, 0.4008], ["O", 0.6362, 0.2454, 0.2678], ["O", 0.0963, 0.9712, 0.5134], ["O", 0.2098, 0.1539, 0.4064], ["O", 0.1878, 0.1201, 0.9], ["O", 0.388, 0.5359, 0.1544], ["Ta", 0.0628, 0.3896, 0.7002], ["O", 0.5126, 0.3494, 0.0013], ["O", 0.0969, 0.9479, 0.2965], ["Ta", 0.5335, 0.0008, 0.364], ["O", 0.5726, 0.3035, 0.5724], ["O", 0.9583, 0.5043, 0.6521], ["O", 0.9301, 0.1204, 0.5608], ["O", 0.6207, 0.9551, 0.2397], ["O", 0.3069, 0.485, 0.9497], ["O", 0.8995, 0.7799, 0.6464], ["O", 0.7069, 0.59, 0.6852]]}, "structure_after_r2scan": {"lattice_angstrom": [[12.085, -0.061, -0.068], [-0.061, 11.743, -0.02], [-0.068, -0.02, 11.854]], "sites_fractional": [["Nb", 0.6395, 0.2662, 0.4282], ["O", 0.014, 0.1789, 0.1636], ["O", 0.0375, 0.9625, 0.7912], ["O", 0.2983, 0.3585, 0.4847], ["Ta", 0.3303, 0.2588, 0.3508], ["Ta", 0.1165, 0.4242, 0.4229], ["O", 0.8482, 0.9614, 0.0677], ["Ta", 0.5884, 0.6722, 0.7608], ["O", 0.1497, 0.5587, 0.3298], ["O", 0.7933, 0.262, 0.4364], ["O", 0.6624, 0.0964, 0.432], ["Ta", 0.2698, 0.1044, 0.0534], ["O", 0.6766, 0.4435, 0.4078], ["O", 0.0309, 0.574, 0.1082], ["O", 0.0504, 0.4887, 0.8565], ["Ta", 0.1202, 0.1096, 0.2648], ["Ta", 0.8426, 0.1046, 0.4098], ["O", 0.4636, 0.5548, 0.5302], ["Ta", 0.3401, 0.4894, 0.79], ["O", 0.5225, 0.7528, 0.6479], ["O", 0.3782, 0.0004, 0.0212], ["O", 0.502, 0.8857, 0.4575], ["O", 0.1371, 0.1347, 0.681], ["O", 0.5402, 0.1367, 0.0891], ["O", 0.8992, 0.649, 0.8105], ["Ta", 0.8556, 0.6225, 0.6484], ["O", 0.1444, 0.5278, 0.5622], ["O", 0.8383, 0.5753, 0.2477], ["Ta", 0.5003, 0.6636, 0.1708], ["Ta", 0.4756, 0.7236, 0.4817], ["Nb", 0.8844, 0.1133, 0.0925], ["O", 0.0721, 0.3178, 0.5518], ["O", 0.646, 0.6338, 0.2439], ["O", 0.8754, 0.9373, 0.4195], ["Ta", 0.007, 0.5895, 0.2633], ["Ta", 0.0155, 0.8681, 0.4119], ["O", 0.8404, 0.5259, 0.9895], ["Ta", 0.0781, 0.1284, 0.5351], ["O", 0.357, 0.3562, 0.2262], ["O", 0.0362, 0.7424, 0.9325], ["Ta", 0.7574, 0.8548, 0.9738], ["O", 0.0001, 0.1466, 0.3751], ["O", 0.4532, 0.6935, 0.3256], ["O", 0.708, 0.4149, 0.1342], ["O", 0.2743, 0.1554, 0.2215], ["O", 0.1658, 0.3152, 0.3203], ["Ta", 0.9869, 0.8081, 0.7913], ["O", 0.8468, 0.6161, 0.4861], ["O", 0.0904, 0.7469, 0.4913], ["O", 0.4866, 0.5691, 0.8168], ["O", 0.3064, 0.2621, 0.0309], ["O", 0.2113, 0.3954, 0.745], ["Ta", 0.0623, 0.1166, 0.8279], ["O", 0.6529, 0.7644, 0.8683], ["Ta", 0.1906, 0.6799, 0.5941], ["Ta", 0.3772, 0.4007, 0.0742], ["O", 0.2847, 0.6152, 0.7207], ["O", 0.9767, 0.4532, 0.3645], ["O", 0.5966, 0.6011, 0.0487], ["O", 0.1517, 0.0279, 0.118], ["O", 0.8291, 0.1043, 0.2513], ["O", 0.6306, 0.9441, 0.0013], ["O", 0.7632, 0.2056, 0.0486], ["O", 0.0046, 0.2688, 0.7784], ["O", 0.321, 0.7336, 0.5241], ["Ta", 0.4473, 0.4011, 0.5424], ["O", 0.4176, 0.3834, 0.6991], ["Ta", 0.9793, 0.5886, 0.9472], ["Nb", 0.7273, 0.5842, 0.3836], ["O", 0.8493, 0.8747, 0.8518], ["Ta", 0.6337, 0.2683, 0.1122], ["O", 0.1168, 0.7524, 0.7142], ["Ta", 0.7386, 0.5697, 0.1062], ["O", 0.4778, 0.3427, 0.3922], ["O", 0.7903, 0.7304, 0.0622], ["O", 0.4181, 0.9783, 0.2451], ["Ta", 0.5171, 0.9737, 0.1087], ["O", 0.9573, 0.1244, 0.946], ["O", 0.4845, 0.8045, 0.108], ["O", 0.6319, 0.6808, 0.4596], ["O", 0.989, 0.741, 0.2997], ["O", 0.4369, 0.1397, 0.3973], ["O", 0.6223, 0.2505, 0.2648], ["O", 0.0801, 0.9672, 0.5246], ["O", 0.2028, 0.1381, 0.4208], ["O", 0.1911, 0.1161, 0.911], ["O", 0.3905, 0.5582, 0.1358], ["Ta", 0.0626, 0.3932, 0.7062], ["O", 0.5192, 0.3605, 0.0381], ["O", 0.091, 0.9534, 0.3038], ["Ta", 0.5221, 0.0076, 0.3599], ["O", 0.5813, 0.3094, 0.5692], ["O", 0.943, 0.492, 0.6581], ["O", 0.9218, 0.1201, 0.5591], ["O", 0.6202, 0.9749, 0.239], ["O", 0.3113, 0.474, 0.9442], ["O", 0.907, 0.775, 0.6458], ["O", 0.7055, 0.596, 0.6874]]}, "run_times": ["r²SCAN and HSE06 on the channel's crystal in our DFT code (8 atoms): 8 s on 16 vCPUs (Intel Xeon).", "melt, quench and vibrations of the glass with PET-MAD, 6 runs (98 atoms): 965 to 2,458 s each on 4 vCPUs (AMD EPYC, Intel Xeon).", "r²SCAN relaxation of the glass in our DFT code, 6 runs (98 atoms): 195 to 579 s each on 16 vCPUs (AMD EPYC, Intel Xeon).", "levels of the glass in our DFT code, once with HSE06 and twice with dielectric-dependent PBE0, 6 runs (98 atoms): 255 to 442 s each on 16 vCPUs (AMD EPYC, Intel Xeon).", "melt and quench of the insulator on the channel with PET-MAD, 10 runs (271 atoms): 1,067 to 1,837 s each on 16 vCPUs (AMD EPYC).", "r²SCAN relaxation of the stack in our DFT code, 10 runs (367 atoms): 214 to 803 s each on 16 vCPUs (AMD EPYC, Intel Xeon)."]}